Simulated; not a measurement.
{"formula": "LaCu5Zn7", "space_group": "Imm2", "property": "relaxed structure and formation energy", "method": {"name": "r²SCAN", "program": "dft", "known_error": "On alloys and other crystals with few anions or none in our tests, it missed measured formation enthalpies by 0.05 eV per atom and volumes by 1.5% on average. Its competing phases and elements may have used any of our builds. Put on one zero, their energies agreed within 0.13 meV per atom in nine of ten, but about one magnetic run in fifty ended in another state."}, "notes": ["A learned potential took the relaxation's first steps, and DFT finished it. No distortion of lower symmetry was looked for, except any that an order of spins or orbitals brings, so the crystal may be unstable against one.", "The hull is built from a list of measured and predicted phases of these elements, in the same method. Most of those were relaxed by a learned potential and then loosely by DFT, which in a few left the potential's cell as it was.", "In our tests the cohesive energies of 22 transition metals missed by 0.4 eV per atom on average, and a compound carries its elements' errors in proportion.", "The states at the Fermi level are averaged over about 0.1 eV.", "A label such as Cu1 counts that element's sites, in the structure's order.", "The formation energy is relative to double hcp La, fcc Cu and hcp Zn.", "Our list of phases has no other structure of this formula, so none was compared."], "structure": {"cell": {"a": 4.863, "b": 8.888, "c": 8.808}, "sites": [["La", "2a", 0, 0, 0], ["Cu", "2b", 0, 0.5, 0.2744], ["Cu", "8e", 0.2498, 0.2502, 0.2568], ["Zn", "2a", 0, 0, 0.356], ["Zn", "2a", 0, 0, 0.6523], ["Zn", "2b", 0, 0.5, 0.7358], ["Zn", "4d", 0, 0.2749, 0.5052], ["Zn", "4d", 0, 0.3534, 0.0113]], "relaxed_in": "r²SCAN", "before_relaxation": {"source": "a calculated one from the Alexandria database", "space_group": "Imm2", "cell": {"a": 4.954, "b": 8.989, "c": 8.897}, "sites": [["La", "2a", 0, 0, 0], ["Cu", "2b", 0, 0.5, 0.2773], ["Cu", "8e", 0.2498, 0.2503, 0.2571], ["Zn", "2a", 0, 0, 0.3546], ["Zn", "2a", 0, 0, 0.6527], ["Zn", "2b", 0, 0.5, 0.7341], ["Zn", "4d", 0, 0.2781, 0.5054], ["Zn", "4d", 0, 0.3526, 0.0117]]}}, "values": {"formation_energy_eV_per_atom": -0.179, "energy_above_hull_meV_per_atom": 52, "cohesive_energy_eV_per_atom": 2.77, "band_gap_eV": 0.0, "states_at_fermi_level_per_eV_per_atom": 0.48, "unenhanced_sommerfeld_coefficient_mJ_per_K2_per_mol_of_atoms": 1.13, "density_g_per_cm3": 7.98, "volume_Å3_per_atom": 14.64, "magnetic_order": "none", "dimensions_of_bonding": 3, "is_polar": true, "nearest_neighbours_Å": {"Cu–Cu": 2.43, "Cu–Zn": 2.51, "Zn–Zn": 2.61, "La–Zn": 3.06}, "neighbours": {"La": "10 Zn at 3.06 to 3.20 Å and 10 Cu (2 at 3.14, 4 at 3.32 and 4 at 3.40 Å)", "Cu1": "4 Cu at 2.54 Å, 6 Zn (4 at 2.66 and 2 at 2.85 Å) and 2 La at 3.14 Å [distorted icosahedron]", "Cu2": "3 Cu (2 at 2.43 and 1 at 2.54 Å), 7 Zn at 2.51 to 2.71 Å and 2 La at 3.32 and 3.40 Å [icosahedron]", "Zn1": "9 Zn at 2.61 to 3.08 Å, 4 Cu at 2.68 Å and 1 La at 3.14 Å", "Zn2": "7 Zn (1 at 2.61, 2 at 2.77 and 4 at 3.03 Å), 6 Cu (2 at 2.66 and 4 at 2.69 Å) and 1 La at 3.06 Å", "Zn3": "4 Cu at 2.54 Å, 6 Zn (2 at 2.65, 2 at 2.75 and 2 at 2.85 Å) and 2 La at 3.20 Å [distorted icosahedron]", "Zn4": "5 Cu (2 at 2.51, 2 at 2.54 and 1 at 2.85 Å), 5 Zn (2 at 2.69, 2 at 2.77 and 1 at 2.85 Å) and 2 La at 3.15 Å [distorted icosahedron]", "Zn5": "8 Zn at 2.61 to 3.08 Å, 5 Cu (2 at 2.64, 1 at 2.66 and 2 at 2.71 Å) and 1 La at 3.14 Å"}, "lowest_mixture_of_other_formulas": [{"formula": "LaCu2Zn9", "space_group": "I4_1/amd", "share_of_atoms": 0.462, "formation_energy_eV_per_atom": -0.292, "structure_is_from": "Alexandria"}, {"formula": "Cu3Zn", "space_group": "I4/mmm", "share_of_atoms": 0.308, "formation_energy_eV_per_atom": -0.076, "structure_is_by_analogy": true}, {"formula": "LaCu2Zn3", "space_group": "P6/mmm", "share_of_atoms": 0.231, "formation_energy_eV_per_atom": -0.313, "structure_is_by_analogy": true}], "energy_above_that_mixture_meV_per_atom": 52}, "notes_on_the_results": {"notes": ["No lower state came from starting with parallel spins."]}, "run_times": {"relaxation_and_ground_state": ["The learned potential PET-MAD, first guess at the structure, which DFT may not use (13 atoms): 13 s on 4 vCPUs (AMD EPYC).", "r²SCAN single point, 4 runs (13 atoms): from 29 s (160 k-points, spin-polarised, light settings) to 49 s (160 k-points, light settings) on 4 vCPUs, summing to 2.6 min.", "r²SCAN single point (13 atoms, 500 k-points): 13 s on 16 vCPUs (AMD EPYC).", "r²SCAN relaxation (13 atoms, 256 k-points, 5 steps): 16 s on 16 vCPUs (AMD EPYC).", "r²SCAN single point with band energies (13 atoms, 256 k-points, bands at 228 k-points): 23 s on 16 vCPUs (AMD EPYC).", "Together these used 25 vCPU-minutes."]}}